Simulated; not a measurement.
{"formula": "RuBrCl3", "space_group": "C2/m", "property": "refractive index and optical absorption", "method": {"name": "r²SCAN+rVV10 by independent particles, moved to HSE06's gap, without excitons, local fields, phonons or spin–orbit coupling", "program": "dft", "known_error": "We have no test on magnets, and in our tests on 54 other crystals with direct gaps over 1.2 eV, it missed the refractive index measured below the gap by 3% on average."}, "notes": ["The onsets share the error of HSE06's gap. In our one test on a magnet of a 4d or 5d metal HSE06's gap was about 2 eV wider than the measured one, and in 44 magnetic insulators of 3d metals it missed by 0.7 eV on average.", "The remaining notes are on the crystal's structure and ground state.", "Without a U, the gap in r²SCAN+rVV10 of a compound with moments on an open d shell can be several times too narrow.", "r²SCAN+rVV10 can choose the wrong magnetic order, or give one to a crystal that really has none."], "caution": "Some of these results are doubtful; see the notes after them.", "structure": {"cell": {"a": 11.446, "b": 7.239, "c": 7.902, "beta": 132.49}, "sites": [["Ru", "4g", 0, 0.2454, 0], ["Br", "4i", 0.2998, 0, 0.8114], ["Cl", "4i", 0.1897, 0, 0.179], ["Cl", "8j", 0.0094, 0.2475, 0.2947]], "relaxed_in": "r²SCAN+rVV10", "starting_structure": "a calculated one from the Open Quantum Materials Database"}, "values": {"refractive_index_at_long_wavelengths": 2.46, "electronic_permittivity": 6.06, "refractive_index_at_589_nm": 2.91, "refractive_index_at_589_nm_by_polarisation": {"perpendicular to the bc plane": 2.55, "along b": 2.83, "along c": 3.3}, "birefringence_at_long_wavelengths": 0.395, "birefringence_at_589_nm": 0.754, "abbe_number": null, "onset_of_direct_absorption_at_1_per_μm_eV": 2.07, "onset_above_band_gap_eV": 0.15, "onset_of_direct_absorption_at_10_per_μm_eV": 2.52, "direct_absorption_at_589_nm_per_μm": 1.6, "efficiency_of_an_ideal_solar_cell_0.5_μm_thick_by_direct_absorption_percent": 18.4}, "ground_state": {"method": "r²SCAN+rVV10", "program": "dft", "energy_above_hull_meV_per_atom": 1, "magnetic_order": "antiferromagnetic"}, "notes_on_the_results": {"notes": ["Every transition is moved up by 1.16 eV, which makes the least direct gap 1.98 eV, as in HSE06. The band gap in HSE06 is 1.92 eV, and without phonons nothing is absorbed between the two.", "The transition across r²SCAN+rVV10's least direct gap is forbidden or nearly so: its Kane energy 2|p|²/m is under 0.01 eV. The first transition at that point whose mean Kane energy is 1 eV or more lies 2.51 eV higher.", "Some polarisation reaches 1 per μm at 2.04 eV, and at 2.42 eV all of them do, a spread of 0.37 eV. The first polarisation lies along c and the last perpendicular to the bc plane, 89° apart.", "Up to 9 eV, the mean ε₂, smoothed by 0.1 eV, has peaks of 6.4 at 2.7 eV, 7.8 at 3.3 eV, 5.4 at 4.4 eV and 5.4 at 6.1 eV.", "Light of 589 nm lies above the direct gap, so the index there is the real part of a complex one, which we haven't tested and which can change fast with the wavelength. The mean index rises by 0.8285 from 656 to 486 nm, for an Abbe number of 2.3, which doesn't count, since the crystal absorbs at or near those wavelengths.", "Sunlight (AM1.5G) offers 16.5 mA/cm² above the band gap of 1.92 eV, of which a film 500 nm thick on a mirror, with no reflection at its front, absorbs 12.4 by direct transitions. With only the radiative loss of a perfect absorber with that gap, a film's efficiency would be 18.4%. That is as uncertain as the absorption near the edge.", "The shift exceeds the gap that it corrects, so the strength of the absorption near the edge is uncertain. Where that absorption is strong, the index is uncertain too, even at long wavelengths. In a magnet one shift for all transitions is crude, and those within an ion's own shell, which colour many such crystals, are missing. Local fields would lower the index and the absorption most for light polarised perpendicular to its chains.", "The remaining notes are on the crystal's structure and ground state.", "The ground state leaves out spin–orbit coupling, which is strong on Ru, and can change or remove the moments, and with them the order and any gap."]}, "run_times": {"this_property": ["HSE06 single point with band energies (20 atoms, 3×3×3 k-mesh, bands at 11 k-points, spin-polarised): 86 s on 16 vCPUs (Intel Xeon).", "r²SCAN+rVV10 single point with independent-particle optics (20 atoms, 90 k-points, 197 bands, k·p interpolation between the k-points, spin-polarised): 1.7 min on 16 vCPUs (Intel Xeon).", "r²SCAN+rVV10 single point with independent-particle optics (20 atoms, 90 k-points, 1 k-point for the optics, 50 empty bands, spin-polarised): 57 s on 16 vCPUs (Intel Xeon).", "Together these used 65 vCPU-minutes."]}}